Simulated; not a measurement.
{"material": "amorphous Al₆₂Lu₃₈ oxide", "nominal_atomic_percent": {"Al": 24.8, "Lu": 15.2, "O": 60.0}, "how_its_cells_were_made": "The learned potential PET-MAD-S 1.6 cooled 6 melts of about 100 atoms (starting temperature 3500 to 4200 K) at 77 to 93 K/ps, with its pressure corrected to DFT's, to 45% of their starting temperature, and then to 300 K in a few ps. VASP, in r²SCAN+rVV10 without spin, then relaxed each glass's atoms and volume at 0 K. Springs kept the hot anions from pairing. So fast a quench leaves more disorder than a real glass has, and the composition may really crystallise or unmix.", "cell": "Number 5 of 6. One cell's values scatter about the glass's.", "atoms_in_the_cell": {"Al": 25, "Lu": 15, "O": 60}, "structure": {"method": "A learned potential's quench, last relaxed in r²SCAN+rVV10 by our DFT code.", "cubic_cell_side_angstrom": 10.675, "positions_angstrom": {"Al": [[9.21, 6.55, 2.97], [4.28, 4.32, 5.13], [2.15, 1.06, 9.5], [7.11, 8.48, 3.37], [0.95, 8.56, 2.76], [1.56, 4.58, 6.9], [2.52, 0.28, 1.65], [5.53, 2.01, 5.12], [3.84, 6.01, 8.03], [5.74, 0.0, 2.66], [7.67, 2.45, 6.71], [5.96, 10.4, 8.15], [6.54, 0.65, 0.24], [0.71, 8.98, 0.0], [5.6, 3.26, 1.99], [8.47, 4.72, 7.76], [10.5, 4.07, 2.05], [2.47, 1.4, 6.58], [3.04, 9.22, 8.16], [7.09, 4.46, 4.2], [10.08, 4.54, 5.01], [1.08, 0.56, 4.36], [4.53, 4.94, 0.16], [1.14, 6.81, 8.84], [10.35, 1.98, 6.1]], "Lu": [[10.3, 10.58, 8.13], [5.74, 7.88, 9.7], [2.54, 3.18, 2.8], [3.79, 9.8, 4.82], [3.97, 8.22, 1.8], [7.63, 10.32, 5.59], [8.75, 7.88, 8.6], [2.23, 6.62, 4.72], [5.08, 2.88, 8.47], [9.68, 7.49, 5.84], [8.31, 9.05, 0.7], [9.56, 0.99, 2.18], [5.85, 7.34, 5.95], [0.28, 3.59, 10.0], [7.9, 5.0, 0.45]], "O": [[1.31, 3.94, 1.17], [9.53, 2.9, 1.18], [0.24, 3.79, 3.7], [6.98, 4.31, 2.47], [2.35, 7.41, 2.8], [5.78, 5.32, 5.02], [5.96, 1.53, 1.69], [10.32, 9.34, 1.69], [6.37, 1.2, 6.82], [7.73, 8.1, 4.93], [1.71, 9.96, 9.18], [4.51, 2.94, 6.26], [0.52, 5.63, 5.83], [3.19, 5.23, 6.57], [3.96, 4.69, 9.19], [7.93, 7.47, 2.25], [7.2, 2.84, 5.01], [0.48, 1.65, 9.28], [8.33, 6.33, 7.11], [7.69, 7.03, 10.28], [10.04, 1.23, 4.44], [2.66, 1.33, 4.77], [3.91, 10.42, 2.56], [6.05, 3.98, 0.03], [0.1, 7.62, 7.71], [3.08, 1.84, 8.23], [8.69, 5.43, 4.33], [4.65, 6.69, 0.46], [9.66, 5.53, 1.67], [2.78, 7.42, 8.36], [10.53, 7.42, 3.75], [1.21, 1.09, 2.56], [3.78, 7.76, 5.54], [2.05, 9.33, 1.16], [1.21, 2.96, 6.42], [5.38, 8.5, 3.46], [9.85, 9.31, 9.82], [9.34, 3.68, 6.39], [0.79, 0.57, 6.42], [8.96, 1.29, 7.01], [9.14, 4.59, 9.37], [8.25, 0.5, 0.56], [7.05, 3.7, 7.77], [2.84, 1.34, 0.36], [6.04, 9.37, 6.63], [5.91, 1.11, 9.37], [6.02, 9.67, 0.98], [2.92, 4.77, 4.12], [4.56, 9.5, 8.95], [5.43, 6.7, 7.95], [9.06, 9.29, 6.85], [1.19, 5.04, 8.55], [7.22, 9.39, 9.08], [3.16, 10.31, 6.78], [1.5, 9.54, 4.15], [7.61, 10.18, 3.13], [4.04, 3.98, 1.52], [5.6, 0.41, 4.43], [0.82, 7.27, 10.45], [4.88, 3.04, 3.75]]}}, "density": {"method": "The volume that VASP's r²SCAN+rVV10 gave after the learned potential's quench.", "known_error": "It was 4% from the measured density (root mean square) in 45 oxide glasses and dense films.", "g_per_cm3": 5.81}, "thermal_conductivity": {"method": "Calculated by the harmonic theory of Allen and Feldman, in r²SCAN+rVV10 without spin, by our plane-wave PAW DFT code. That relaxed the cell's atoms again at its volume, to 0.003 eV/Å, and found its force constants by perturbation theory, at 500 eV and Γ. They were interpolated to 4×4×4 wavevectors, with the long-ranged forces of the Born charges. A mode's diffusivity sums its couplings to the others by the heat flux, and we gave that sum's delta function a Gaussian's standard deviation of 1.3 meV, which is four spacings of the lower half of the modes. The modes have Bose–Einstein statistics, and the structure is frozen at every temperature. Anharmonicity, the long free paths of sound waves, any electrons' heat and a film's interfaces are left out.", "known_error": "It usually reads low, and it failed its check on films. For about 55 bulk oxide glasses at room temperature, it gave a median 0.8 of the measured value, and 0.65 to 1.1 for eight in ten. About a quarter of those were measured as diffusivities, which we multiplied by our own heat capacities. For 19 oxide and nitride films the median was 0.8 too, but that range was 0.5 to 1.6, and it predicted the changes between one laboratory's films no better than assuming none. In–Zn and In–Ga–Zn oxides read 0.45 to 0.75, and no oxide of Hf or Zr could be checked. Other temperatures are nearly unchecked, and the cold values can be much lower still, as Si₃N₄'s was at 100 K.", "at_300_k_w_per_m_k": 0.813, "along_x_y_and_z_at_300_k_w_per_m_k": [0.785, 0.81, 0.844], "by_temperature_w_per_m_k": {"100 K": 0.35, "150 K": 0.515, "200 K": 0.644, "250 K": 0.741, "300 K": 0.813, "400 K": 0.906, "500 K": 0.961, "600 K": 0.994}}, "dielectric_response": {"method": "Perturbation theory in r²SCAN+rVV10 by our DFT code, on a shifted 2×2×2 mesh, with the ions' part from the harmonic modes at Γ. One soft mode can dominate that part in a cell.", "known_error": "These weren't themselves checked against measurements. In 356 oxide cells both constants were a median 2% above those of a method in VASP, whose static constant erred by about 25% against measured oxides. That one was 1.6 to 1.8 times too high for five of nine films with much La or Zr, and only 0.4 to 0.6 of the four highest measured constants, those of Nb₂O₅, SrTa₂O₆, LaLuO₃ and a bismuth borate.", "electronic_dielectric_constant": 3.22, "static_dielectric_constant": 13.4, "mean_born_charges_e": {"Al": 2.73, "Lu": 3.53, "O": -2.02}}, "run_times": ["r²SCAN+rVV10 relaxation, perturbation theory with a field and Allen–Feldman sums in our DFT code (100 atoms): 661 s on 16 vCPUs (AMD EPYC)."]}